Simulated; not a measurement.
{"formula": "CsNiH3", "space_group": "P6_3/mmc", "property": "relaxed structure and formation energy", "method": {"name": "r²SCAN", "program": "dft", "known_error": "On compounds other than oxides and halides in our tests, it missed measured formation enthalpies by 0.06 eV per atom and volumes by 1.6% on average. Its competing phases and elements may have used any of our builds. Put on one zero, their energies agreed within 0.13 meV per atom in nine of ten, but about one magnetic run in fifty ended in another state."}, "notes": ["A learned potential took the relaxation's first steps, and DFT finished it. No distortion of lower symmetry was looked for, except any that an order of spins or orbitals brings, so the crystal may be unstable against one.", "The hull is built from a list of measured and predicted phases of these elements, in the same method. Most of those were relaxed by a learned potential and then loosely by DFT, which in a few left the potential's cell as it was.", "In our tests the cohesive energies of 22 transition metals missed by 0.4 eV per atom on average, and a compound carries its elements' errors in proportion.", "The formation energy leaves out zero-point energy, which matters with so much hydrogen.", "The formation energy is relative to bcc Cs, ferromagnetic fcc Ni and H₂ molecules.", "Our list of phases has no other structure of this formula, so none was compared.", "r²SCAN can choose the wrong magnetic order, or give one to a crystal that really has none."], "caution": "Some of these results are doubtful; see the notes after them.", "values": {"formation_energy_eV_per_atom": -0.264, "energy_above_hull_meV_per_atom": 0, "cohesive_energy_eV_per_atom": 2.73, "band_gap_eV": 1.23, "gap_is_direct": false, "least_direct_gap_eV": 1.34, "density_g_per_cm3": 4.17, "volume_Å3_per_atom": 15.49, "magnetic_order": "antiferromagnetic", "kind_of_order_is_decided_in_this_method": true, "net_moment_μB_per_formula_unit": 0.0, "dimensions_of_bonding": 3, "is_polar": false, "nearest_neighbours_Å": {"Ni–H": 1.68, "Cs–H": 3.15}, "neighbours": {"Cs": "12 H (6 at 3.15 and 6 at 3.32 Å)", "Ni": "6 H at 1.68 Å and 2 Ni at 2.33 Å (Ni–Ni–Ni 180°) [NiH₆ octahedron, angles 77 to 103°]", "H": "2 Ni at 1.68 Å (88° apart) and 4 Cs (2 at 3.15 and 2 at 3.32 Å)"}, "shortest_distances_of_other_pairs_Å": {"Cs–Ni": 3.76}, "lowest_mixture_of_other_formulas": [{"formula": "Cs2NiH6", "space_group": "Fm-3m", "share_of_atoms": 0.9, "formation_energy_eV_per_atom": -0.269, "structure_is_by_analogy": true}, {"formula": "Ni", "share_of_atoms": 0.1}], "energy_above_that_mixture_meV_per_atom": -22}, "structure": {"cell": {"a": 6.197, "c": 4.658}, "sites": [["Cs", "2c", "1/3", "2/3", 0.25], ["Ni", "2a", 0, 0, 0], ["H", "6h", 0.8869, 0.7738, 0.25]], "relaxed_in": "r²SCAN", "before_relaxation": {"source": "a calculated one, made by putting other elements into a structure from the Materials Project or the Crystallography Open Database and relaxing it with the learned potential PET-OMat", "space_group": "P6_3/mmc", "cell": {"a": 6.198, "c": 4.709}, "sites": [["Cs", "2c", "1/3", "2/3", 0.25], ["Ni", "2a", 0, 0, 0], ["H", "6h", 0.8904, 0.7808, 0.25]]}}, "notes_on_the_results": {"notes": ["Through its 6 H, Ni shares faces with 2 Ni. That count leaves out Cs.", "The relaxed crystal is itself among the listed phases, one built by analogy with a form of NaNiH₃.", "The band gap is indirect, from L to A. The least direct gap lies at L.", "Without a U, the gap in r²SCAN of a compound with moments on an open d shell can be several times too narrow."]}, "run_times": {"relaxation_and_ground_state": ["The learned potential PET-OMat, first guess at the structure, which DFT may not use (10 atoms): 8 s on 4 vCPUs (AMD EPYC).", "r²SCAN single point, 10 runs (10 atoms): from 7 s (288 k-points) to 25 s (288 k-points, spin-polarised) on 4 vCPUs (Intel Xeon), summing to 2.2 min.", "r²SCAN single point, 4 runs (20 atoms, 144 k-points, spin-polarised, light settings): 5 to 19 s each on 16 vCPUs, summing to 44 s.", "r²SCAN relaxation, 3 runs (10 atoms, 6 steps): from 7 s to 15 s (both of those: 175 k-points) on 4 vCPUs (Intel Xeon), summing to 35 s.", "r²SCAN relaxation (10 atoms, 288 k-points, spin-polarised, 4 steps): 4 s on 16 vCPUs (AMD EPYC).", "r²SCAN single point with band energies, 2 runs (10 atoms, 288 k-points, spin-polarised): 11 s (bands at 36 k-points) and 17 s (bands at 87 k-points) on 16 vCPUs (Intel Xeon).", "r²SCAN single point with band energies (10 atoms, 288 k-points, bands at 9 k-points, spin-polarised): 16 s on 4 vCPUs (Intel Xeon).", "Together these used 33 vCPU-minutes."]}}